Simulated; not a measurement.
{"formula": "Fe3B7O13I", "space_group": "R3c", "property": "band gap", "method": {"name": "HSE06, without phonons or spin–orbit coupling, but for the values that name the coupling", "program": "dft", "known_error": "In our tests on 44 magnetic insulators of 3d metals, HSE06 missed the measured gap, mostly an edge of absorption, by 0.7 eV on average, and was usually too wide."}, "notes": ["Excitations within a partly filled d shell can absorb light far below this gap.", "That is with the moments along c, and is only an estimate, since a magnet's band edges may be other states in the two methods.", "Coordinates of k are in the reciprocal axes of the conventional cell.", "The remaining notes are on the crystal's structure and ground state.", "r²SCAN+U can choose the wrong magnetic order, or give one to a crystal that really has none."], "structure": {"cell": {"a": 8.674, "c": 21.238}, "sites": [["Fe", "18b", 0.0216, 0.5107, 0], ["B", "6a", 0, 0, 0.1021], ["B", "18b", 0.0038, 0.5007, 0.2515], ["B", "18b", 0.0995, 0.2022, 0.4738], ["O", "6a", 0, 0, 0.4901], ["O", "18b", 0.0018, 0.1593, 0.6061], ["O", "18b", 0.0224, 0.2217, 0.9152], ["O", "18b", 0.0294, 0.4442, 0.6904], ["O", "18b", 0.0767, 0.379, 0.1316], ["I", "6a", 0, 0, 0.2568]], "relaxed_in": "r²SCAN+U (U = 2.5 eV on Fe)", "starting_structure": "a calculated one from the Materials Project"}, "values": {"band_gap_eV": 4.06, "gap_type": "indirect, but nearly direct", "valence_top_at": "zone-boundary point k = (0.5, 0, 0.5)", "conduction_bottom_at": "Γ", "least_direct_gap_eV": 4.08, "least_direct_gap_at": "Γ", "band_gap_with_spin_orbit_eV": 4.04, "sizes_of_the_largest_moments_within_atomic_spheres_μB": {"Fe": 3.41}}, "ground_state": {"method": "r²SCAN+U", "program": "dft", "energy_above_hull_meV_per_atom": 0, "band_gap_eV": 3.4, "band_gap_with_spin_orbit_eV": 3.39, "magnetic_order": "antiferromagnetic"}, "notes_on_the_results": {"notes": ["The gap with spin–orbit coupling is HSE06's, less the 0.02 eV that the coupling takes from the gap in r²SCAN+U on this structure."]}, "run_times": {"this_property": ["HSE06 single point with band energies (48 atoms, 16 k-points, bands at 4 k-points, spin-polarised): 5.1 min on 16 vCPUs (AMD EPYC)."]}}